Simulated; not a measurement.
{"material": "amorphous Ge₃₈Sb₂₅Se₃₇", "nominal_atomic_percent": {"Ge": 38.0, "Sb": 25.0, "Se": 37.0}, "how_its_cells_were_made": "A learned potential (a NEP) cooled 6 melts of about 100 atoms (starting temperature 1200 K) at 0.7 K/ps, under 0.3 GPa, and another, PET-MAD, annealed them. VASP, in r²SCAN+rVV10 without spin, then relaxed each glass's atoms and volume at 0 K. The melts were cooled under a load, which was chosen to bring six trial glasses near their measured densities. So fast a quench leaves more disorder than a real glass has, and the composition may really crystallise or unmix.", "cell": "Number 6 of 6. One cell's values scatter about the glass's.", "atoms_in_the_cell": {"Ge": 39, "Sb": 26, "Se": 38}, "structure": {"method": "A learned potential's quench, last relaxed in r²SCAN+rVV10 by our DFT code.", "cubic_cell_side_angstrom": 14.171, "positions_angstrom": {"Ge": [[7.26, 8.39, 9.63], [1.71, 6.06, 4.72], [7.19, 5.0, 12.45], [13.29, 8.86, 12.91], [13.22, 6.23, 2.14], [9.13, 12.46, 1.49], [12.09, 0.63, 12.9], [6.32, 8.46, 5.91], [7.71, 11.03, 2.94], [10.12, 3.44, 8.46], [7.75, 2.96, 9.41], [8.68, 6.51, 7.0], [12.81, 2.65, 11.6], [8.5, 11.01, 5.31], [1.12, 5.06, 13.79], [4.8, 4.69, 12.21], [7.63, 0.77, 12.72], [0.46, 3.75, 4.73], [11.25, 13.32, 2.38], [12.38, 3.02, 3.69], [10.26, 7.69, 8.75], [10.01, 13.68, 9.26], [5.94, 1.06, 3.85], [4.06, 6.55, 3.57], [4.62, 10.66, 11.1], [10.43, 10.71, 6.9], [0.42, 6.53, 8.43], [10.72, 13.68, 4.73], [13.3, 6.54, 13.87], [0.69, 2.77, 13.03], [12.8, 11.43, 2.12], [1.68, 13.05, 6.78], [7.63, 0.25, 1.01], [0.86, 9.87, 11.37], [2.71, 3.23, 9.85], [12.42, 10.99, 13.92], [4.63, 0.79, 7.77], [13.56, 12.84, 12.78], [5.9, 0.03, 11.0]], "Sb": [[11.21, 9.66, 3.22], [1.66, 13.19, 0.05], [12.46, 5.53, 6.36], [9.67, 7.75, 12.88], [4.77, 4.09, 5.67], [2.77, 1.47, 11.95], [10.96, 5.24, 3.14], [5.53, 9.87, 0.53], [13.7, 11.88, 10.27], [3.08, 9.5, 7.67], [11.93, 1.51, 1.28], [1.34, 11.72, 2.56], [11.29, 5.33, 12.69], [1.65, 13.59, 9.5], [1.2, 9.06, 1.44], [6.44, 5.16, 3.58], [0.62, 1.41, 1.26], [9.99, 4.01, 0.72], [5.02, 11.66, 2.75], [9.78, 11.12, 13.41], [1.9, 1.53, 3.98], [9.89, 13.63, 12.01], [2.93, 6.58, 12.66], [12.01, 1.5, 7.7], [3.71, 7.69, 1.15], [14.12, 8.09, 3.88]], "Se": [[4.54, 2.7, 13.47], [8.23, 6.23, 10.62], [13.88, 3.49, 7.11], [2.65, 2.33, 7.64], [8.48, 13.41, 5.49], [5.29, 8.39, 11.08], [1.2, 4.99, 10.39], [4.87, 4.25, 9.87], [4.56, 3.21, 3.14], [8.0, 1.91, 2.67], [1.82, 8.41, 9.75], [5.27, 13.91, 1.33], [3.8, 13.57, 5.83], [10.75, 1.87, 5.24], [1.09, 4.79, 2.0], [11.67, 8.68, 6.95], [8.19, 7.51, 4.78], [4.44, 8.77, 4.55], [13.88, 1.38, 9.76], [10.93, 8.06, 1.17], [1.15, 10.7, 6.43], [2.43, 6.55, 7.02], [6.3, 2.15, 6.4], [6.21, 6.87, 7.72], [0.16, 0.05, 5.27], [11.52, 5.45, 8.92], [9.62, 11.26, 9.06], [6.63, 10.62, 6.79], [6.47, 11.93, 11.82], [9.02, 4.24, 6.4], [8.49, 2.95, 11.93], [3.91, 11.69, 9.08], [12.09, 12.19, 6.05], [7.65, 0.41, 9.14], [2.8, 10.56, 12.69], [11.55, 8.74, 11.21], [7.58, 8.92, 1.8], [7.79, 5.79, 0.39]]}}, "density": {"method": "The volume that VASP's r²SCAN+rVV10 gave after the learned potential's quench.", "known_error": "It was about 4% under the measured density in 32 chalcogenide glasses and films.", "g_per_cm3": 5.25}, "thermal_conductivity": {"method": "Calculated by the harmonic theory of Allen and Feldman, in r²SCAN+rVV10 without spin, by our plane-wave PAW DFT code. That relaxed the cell's atoms again at its volume, to 0.003 eV/Å, and found its force constants by perturbation theory, at 300 eV and Γ. They were interpolated to 4×4×4 wavevectors. The long-ranged forces of the Born charges are left out in this cell, where the filled and empty levels at that k-point, which may be a defect's, lie within 0.5 eV, and the levels there are smeared by 0.05 eV. A mode's diffusivity sums its couplings to the others by the heat flux, and we gave that sum's delta function a Gaussian's standard deviation of 0.38 meV, which is four spacings of the lower half of the modes. The modes have Bose–Einstein statistics, and the structure is frozen at every temperature. Anharmonicity, the long free paths of sound waves, any electrons' heat and a film's interfaces are left out.", "known_error": "It usually reads low, and it failed its check on changes. For about 35 chalcogenide glasses and films at room temperature, it gave a median of about 0.75 of the measured value, and 0.6 to 1.15 for eight in ten. Most bulk selenides read about 0.7, as did Ge₂Sb₂Te₅, the best-measured film, while one laboratory's films and two Te-rich glasses mostly read high. It followed the changes among bulk Ge–Ga–Se glasses, but among like tellurides it did worse than assuming none. Other temperatures are unchecked, and many such glasses soften or crystallise below 600 K.", "at_300_k_w_per_m_k": 0.18, "along_x_y_and_z_at_300_k_w_per_m_k": [0.158, 0.205, 0.178], "by_temperature_w_per_m_k": {"100 K": 0.164, "150 K": 0.173, "200 K": 0.177, "250 K": 0.179, "300 K": 0.18, "400 K": 0.181, "500 K": 0.182, "600 K": 0.182}}, "run_times": ["r²SCAN+rVV10 relaxation, perturbation theory and Allen–Feldman sums in our DFT code (103 atoms): 945 s on 16 vCPUs (AMD EPYC)."]}